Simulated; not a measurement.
{"formula": "Cs2SrYbAs2", "space_group": "P-4m2", "property": "band gap", "method": {"name": "HSE06, without phonons or spin–orbit coupling, but for the values that name the coupling", "program": "dft", "known_error": "In our tests on two compounds of divalent ytterbium, HSE06's gap without spin–orbit coupling was 0.3 and 0.85 eV narrower than the measured one."}, "notes": ["The change that spin–orbit coupling makes to the gap is from HSE06 made self-consistent with it.", "HSE06 puts ytterbium's filled 4f levels too high, so a gap that starts from them is too narrow, and far too narrow with the coupling.", "The remaining notes are on the crystal's structure and ground state.", "r²SCAN binds trivalent Yb too weakly, by about 0.6 eV for each Yb atom beyond its usual error, and divalent YbCl₂ by 0.4, in our tests against measurement.", "r²SCAN puts ytterbium's filled 4f states too high, so the real gap may be much wider than r²SCAN's."], "values": {"band_gap_eV": 1.51, "gap_type": "indirect", "valence_top_at": "M", "conduction_bottom_at": "Γ", "least_direct_gap_eV": 1.62, "least_direct_gap_at": "Γ", "band_gap_with_spin_orbit_eV": 1.01, "least_direct_gap_with_spin_orbit_eV": 1.05}, "structure": {"cell": {"a": 5.261, "c": 8.246}, "sites": [["Cs", "2g", 0, 0.5, 0.3763], ["Sr", "1a", 0, 0, 0], ["Yb", "1b", 0.5, 0.5, 0], ["As", "2g", 0, 0.5, 0.8178]], "relaxed_in": "r²SCAN+rVV10", "starting_structure": "a calculated one from the Open Quantum Materials Database"}, "ground_state": {"method": "r²SCAN+rVV10", "program": "dft", "energy_above_hull_meV_per_atom": 30, "band_gap_eV": 0.07, "band_gap_with_spin_orbit_eV": 0.0, "magnetic_order": "none"}, "notes_on_the_results": {"notes": ["The remaining notes are on the crystal's structure and ground state.", "Spin–orbit coupling takes the ground state's density of states at the Fermi level from 0.00 to 6.77 per eV per atom."]}, "run_times": {"this_property": ["HSE06 single point with band energies, 2 runs (6 atoms): 41 s (64 k-points, bands at 2 k-points) and 2.4 min (75 k-points, bands at 7 k-points) on 16 vCPUs.", "HSE06+SOC single point with band energies (6 atoms, 75 k-points, bands at 2 k-points): 9.7 min on 16 vCPUs (Intel Xeon).", "Together these used 3.4 vCPU-hours."]}}